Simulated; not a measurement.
{"formula": "LaRhSi", "space_group": "Pnma", "property": "band gap", "method": {"name": "HSE06, without phonons or spin–orbit coupling", "program": "dft", "known_error": "In our tests HSE06 closed several narrow gaps, of up to 0.3 eV, and an optical one of 0.75 eV. A zero can also be false where the real crystal has a lower symmetry."}, "structure": {"cell": {"a": 7.489, "b": 4.528, "c": 6.91}, "sites": [["La", "4c", 0.0193, 0.25, 0.1644], ["Rh", "4c", 0.3646, 0.25, 0.9214], ["Si", "4c", 0.186, 0.25, 0.6122]], "relaxed_in": "r²SCAN", "starting_structure": "a calculated one from the Open Quantum Materials Database"}, "values": {"band_gap_eV": 0.0}, "measured": ["Measured on LaRhSi (cubic, P213): band gap 0 eV (a metal, no gap)."], "ground_state": {"method": "r²SCAN", "program": "dft", "energy_above_hull_meV_per_atom": 77, "band_gap_eV": 0.0, "magnetic_order": "none"}, "notes_on_the_results": {"notes": ["The bands touch, cross or nearly do, so any gap is under 0.05 eV.", "The band edges aren't followed once the gap has closed, so how far the bands overlap or have crossed is unknown.", "The remaining notes are on the crystal's structure and ground state.", "The crystal lies 77 meV per atom above another structure of this formula, one from the Materials Project in space group P2_13."]}, "run_times": {"this_property": ["HSE06 single point with band energies (12 atoms, 72 k-points, bands at 13 k-points): 32 s on 16 vCPUs (Intel Xeon)."]}}